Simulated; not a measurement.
{"formula": "Cs2Sb2OF10", "space_group": "P2/c", "property": "band gap", "method": {"name": "HSE06, without phonons or spin–orbit coupling, but for the values that name the coupling", "program": "dft"}, "notes": ["The change that spin–orbit coupling makes to the gap is from HSE06 made self-consistent with it.", "Coordinates of k are in the reciprocal axes of the conventional cell."], "structure": {"cell": {"a": 7.474, "b": 5.232, "c": 13.978, "beta": 100.27}, "sites": [["Cs", "4g", 0.2624, 0.1041, 0.0908], ["Sb", "4g", 0.2075, 0.4861, 0.8327], ["O", "2e", 0, 0.3649, 0.25], ["F", "4g", 0.082, 0.1849, 0.8595], ["F", "4g", 0.142, 0.3638, 0.4467], ["F", "4g", 0.2909, 0.3417, 0.7237], ["F", "4g", 0.3467, 0.2161, 0.3177], ["F", "4g", 0.4171, 0.3475, 0.9141]], "relaxed_in": "r²SCAN", "starting_structure": "a calculated one from the Materials Project"}, "values": {"band_gap_eV": 6.36, "gap_type": "indirect, but nearly direct", "valence_top_at": "zone-boundary point k = (0, 0.5, 0)", "conduction_bottom_at": "Γ", "least_direct_gap_eV": 6.39, "least_direct_gap_at": "Γ", "band_gap_with_spin_orbit_eV": 6.36, "least_direct_gap_with_spin_orbit_eV": 6.39}, "ground_state": {"method": "r²SCAN", "program": "dft", "energy_above_hull_meV_per_atom": 0, "band_gap_eV": 5.1, "band_gap_with_spin_orbit_eV": 5.1, "magnetic_order": "none"}, "notes_on_the_results": {"on_the_method": {"known_error": "In our tests on 19 crystals other than halides to which it gave over 6 eV, HSE06 missed the measured gap, mostly an edge of absorption, by 0.65 eV on average, and was usually too narrow."}}, "run_times": {"this_property": ["HSE06 single point with band energies (30 atoms, 12 k-points, bands at 6 k-points): 43 s on 16 vCPUs (AMD EPYC).", "HSE06 single point (30 atoms, 8 k-points): 18 s on 16 vCPUs (AMD EPYC).", "HSE06+SOC single point (30 atoms, 8 k-points): 69 s on 32 vCPUs (AMD EPYC).", "Together these used 53 vCPU-minutes."]}}